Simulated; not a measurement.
{"formula": "Mg16RhAl12", "space_group": "R3m", "property": "plasma frequency and Fermi velocity", "method": {"name": "r²SCAN", "program": "The DFT code and BoltzTraP2 26.3.1", "known_error": "In our tests on 28 metals, its plasma frequencies missed the measured ones by 13% in the median and were mostly too high, most of all in the magnets Fe and FeSn, at 1.7 and 2.6 times the measured."}, "notes": ["BoltzTraP2 interpolated the bands from 891 irreducible k-points. The sums over the Fermi surface are at 300 K, without spin–orbit coupling. The plasma frequency is Drude's, unscreened. All electrons are taken to have one mean free path λ, which isn't calculated. Correlations that make electrons heavier are left out."], "structure": {"cell": {"a": 14.462, "c": 9.222}, "sites": [["Mg", "3a", 0, 0, 0], ["Mg", "9b", 0.0867, 0.9133, 0.4915], ["Mg", "9b", 0.1187, 0.8813, 0.8942], ["Mg", "9b", 0.1975, 0.8025, 0.1295], ["Mg", "18c", 0.042, 0.3575, 0.3744], ["Rh", "3a", 0, 0, 0.2773], ["Al", "9b", 0.2037, 0.7963, 0.6178], ["Al", "9b", 0.2698, 0.7302, 0.3922], ["Al", "18c", 0.1527, 0.4858, 0.8602]], "relaxed_in": "r²SCAN", "starting_structure": "a calculated one from the Materials Project"}, "values": {"plasma_frequency_eV": 3.5, "rms_fermi_velocity_1e5_m_per_s": 5.15, "resistivity_times_mean_free_path_1e-16_ohm_m2": 22.6, "lowest_plasma_frequency_eV": 3.38, "highest_plasma_frequency_eV": 3.55, "resistivity_times_mean_free_path_along_best_axis_1e-16_ohm_m2": 22.5, "resistivity_times_mean_free_path_along_worst_axis_1e-16_ohm_m2": 22.6}, "ground_state": {"method": "r²SCAN", "program": "dft", "energy_above_hull_meV_per_atom": 44, "magnetic_order": "none"}, "notes_on_the_results": {"notes": ["The plasma frequency is 3.55 eV in the ab plane and 3.38 along c, with a root mean square of 3.50. On their own k-mesh, these sums have 0.34 states per eV and atom at the Fermi level.", "The resistivity times λ is 22.6 × 10⁻¹⁶ Ω m² in the ab plane and 22.5 along c, with a harmonic mean of 22.6."]}, "run_times": {"this_property": ["r²SCAN single point with band energies, 9 runs (29 atoms, 5×5×5 k-mesh): from 17 s (bands at 55 k-points) to 4.9 min (bands at 891 k-points) on 16 vCPUs, summing to 17 min.", "BoltzTraP2, band interpolation and Boltzmann transport, 5 runs (29 atoms, 11 bands): from 4 s (26 irreducible k-points) to 9 s (891 irreducible k-points) on 4 vCPUs (AMD EPYC), summing to 26 s.", "Together these used 4.6 vCPU-hours."]}}